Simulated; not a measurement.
{"formula": "CuGaTeS", "space_group": "Cc", "property": "Seebeck coefficient against doping and temperature", "of": {"carriers": "electrons"}, "method": {"name": "Boltzmann equation at a constant relaxation time, on r²SCAN's bands with spin–orbit coupling", "program": "The DFT code and BoltzTraP2 26.3.1", "known_error": "In our tests on 18 doped crystals with gaps under 1 eV in r²SCAN, it missed 76 measured coefficients by 24 μV/K in the median, and nine in ten by under 100."}, "notes": ["BoltzTraP2 interpolated the bands from 346 k-points that symmetry leaves distinct, and misses further points near the edges by about 2 meV.", "Each mass is that of one parabolic band with as many electrons and the same conductivity or Seebeck coefficient. Those are of the electrons alone, and count the undoped crystal's own among them.", "The values without an axis are for grains of all orientations side by side. In so low a symmetry the axes are the conductivity's principal ones, which are found anew at each doping and temperature.", "While one sign of carrier conducts, the coefficient depends on how the relaxation time changes with energy, and not on its length. The second set of values has scattering in proportion to the density of states, which in doped crystals missed measurements by more, nearly always falling short, and sometimes had the wrong sign.", "Doping only moves the Fermi level in the static crystal's bands, which is crude at 10²¹ per cm³. Phonon drag and polarons are left out, and whether the crystal can be so doped or so heated isn't calculated.", "The remaining notes are on the crystal's structure and ground state.", "r²SCAN puts Cu's and Ag's filled d levels too high, so such a compound's gap is typically 0.6 to 1.1 eV too narrow, and can close."], "caution": "Some of these results are doubtful; see the notes after them.", "structure": {"cell": {"a": 8.021, "b": 8.025, "c": 6.854, "beta": 124.91}, "sites": [["Cu", "4a", 0, 0.1517, 0], ["Ga", "4a", 0.0433, 0.3916, 0.4996], ["Te", "4a", 0.1456, 0.1189, 0.7502], ["S", "4a", 0.1524, 0.3752, 0.2495]], "relaxed_in": "r²SCAN", "starting_structure": "a calculated one from the Open Quantum Materials Database"}, "values": {"net_doping_per_cm3": [1e+18, 1e+19, 1e+20, 1e+21], "seebeck_coefficient_microvolt_per_K": {"300 K": [-237, -85, -52, null], "600 K": [-340, -168, -108, null], "900 K": [-435, -263, -166, null]}, "seebeck_coefficient_with_scattering_by_density_of_states_microvolt_per_K": {"300 K": [-188, -44, 16, null], "600 K": [-268, -90, 25, null], "900 K": [-329, -143, -1, null]}, "seebeck_coefficient_by_axis_microvolt_per_K": {"best conducting": {"300 K": [-237, -86, -55, null], "600 K": [-342, -173, -114, null], "900 K": [-444, -270, -172, null]}, "second": {"300 K": [-239, -86, -55, null], "600 K": [-342, -171, -109, null], "900 K": [-438, -265, -164, null]}, "third": {"300 K": [-236, -83, -40, null], "600 K": [-333, -160, -97, null], "900 K": [-420, -249, -158, null]}}, "conductivity_over_relaxation_time_1e18_per_ohm_m_s": {"300 K": [0.19, 1.7, 10, null], "600 K": [0.17, 1.5, 9.6, null], "900 K": [0.13, 1.2, 8.4, null]}, "conductivity_over_relaxation_time_by_axis_1e18_per_ohm_m_s": {"best conducting": {"300 K": [0.22, 2.0, 13, null], "600 K": [0.2, 1.8, 12, null], "900 K": [0.16, 1.5, 11, null]}, "second": {"300 K": [0.18, 1.6, 10, null], "600 K": [0.16, 1.5, 9.6, null], "900 K": [0.13, 1.2, 8.3, null]}, "third": {"300 K": [0.17, 1.5, 7.5, null], "600 K": [0.15, 1.3, 7.1, null], "900 K": [0.11, 1.0, 6.3, null]}}, "undoped_seebeck_coefficient_microvolt_per_K": {"600 K": -485, "900 K": -340}, "undoped_seebeck_coefficient_with_scattering_by_density_of_states_microvolt_per_K": {"600 K": -745, "900 K": -494}, "undoped_seebeck_coefficient_by_axis_microvolt_per_K": {"best conducting": {"600 K": -557, "900 K": -429}, "second": {"600 K": -373, "900 K": -358}, "third": {"600 K": -524, "900 K": -219}}, "undoped_conductivity_over_relaxation_time_1e18_per_ohm_m_s": {"600 K": 0.00053, "900 K": 0.019}, "undoped_conductivity_over_relaxation_time_by_axis_1e18_per_ohm_m_s": {"best conducting": {"600 K": 0.00057, "900 K": 0.021}, "second": {"600 K": 0.00053, "900 K": 0.018}, "third": {"600 K": 0.00049, "900 K": 0.018}}, "undoped_carriers_of_each_sign_per_cm3": {"600 K": 2500000000000000.0, "900 K": 1.2e+17}, "fermi_level_above_the_conduction_band_bottom_eV": {"300 K": [0.0, 0.11, 0.34, null], "600 K": [-0.07, 0.08, 0.31, null], "900 K": [-0.18, 0.01, 0.25, null]}, "conductivity_mass_in_electron_masses": {"300 K": [0.15, 0.16, 0.27, null], "600 K": [0.17, 0.19, 0.29, null], "900 K": [0.21, 0.23, 0.33, null]}, "seebeck_mass_in_electron_masses": {"300 K": [0.13, 0.14, 0.37, null], "600 K": [0.15, 0.17, 0.42, null], "900 K": [0.22, 0.25, 0.51, null]}, "highest_power_factor_over_relaxation_time_1e10_W_per_m_K2_s": {"300 K": 7.8, "600 K": 28, "900 K": 50}, "doping_at_that_power_factor_per_cm3": {"300 K": 4e+20, "600 K": 6e+20, "900 K": 7e+20}, "seebeck_coefficient_at_that_power_factor_microvolt_per_K": {"300 K": -51, "600 K": -91, "900 K": -115}, "with_a_coefficient_of_at_least_100_microvolt_per_K": {"highest_power_factor_over_relaxation_time_1e10_W_per_m_K2_s": {"300 K": 1.4, "600 K": 21}, "doping_at_that_power_factor_per_cm3": {"300 K": 4e+18, "600 K": 3e+20}, "seebeck_coefficient_at_that_power_factor_microvolt_per_K": {"300 K": -134, "600 K": -100}}, "gap_of_these_bands_eV": 0.89}, "ground_state": {"method": "r²SCAN", "program": "dft", "energy_above_hull_meV_per_atom": 40, "magnetic_order": "none"}, "notes_on_the_results": {"notes": ["The bands have a gap of 0.89 eV, against a gap of 0.92 eV without spin–orbit coupling.", "Within 0.3 eV of their bottom, the conduction bands have minima at Γ (one valley), at the zone-boundary point k = (0, 1, 0) (one valley, in one spin–orbit branch, 0.26 eV higher) and at the zone-boundary point k = (0, 1, 0) (one valley, in one spin–orbit branch, 0.28 eV higher). Here k is in the reciprocal axes of the conventional cell. Valleys with a barrier of under 15 meV between them count as one. Where the coupling parts the spins, a valley that is named for a point may lie beside it.", "The undoped values hang on the gap, and the coefficient above all on the assumption that electrons and holes have the same relaxation time. At 600 K they hold only for a perfect crystal, since a real one's defects can outnumber so few carriers. At 300 K the gap is too wide for the sums to give them.", "A null Seebeck coefficient at one doping is where the Fermi level would lie over 0.5 eV beyond the gap, which wasn't calculated.", "The highest power factor is sought among the dopings of 10¹⁷ to 10²¹ per cm³ that give the coefficient the carriers' own sign, and leave the Fermi level within 0.5 eV of the gap. At 300, 600 and 900 K it is still rising at one of those limits. At 300 and 600 K its coefficient is under 100 μV/K in size, so the carriers' own conduction of heat would leave a poor thermoelectric."]}, "run_times": {"this_property": ["r²SCAN+SOC single point with band energies, 4 runs (8 atoms, 5×5×5 k-mesh): from 21 s (bands at 42 k-points) to 44 s (bands at 167 k-points) on 16 vCPUs (AMD EPYC), summing to 2.1 min.", "BoltzTraP2, band interpolation and Boltzmann transport (8 atoms, 16 bands, 346 irreducible k-points): 29 s on 4 vCPUs (AMD EPYC).", "BoltzTraP2, band interpolation and search for valleys (8 atoms, 16 bands, 346 irreducible k-points): 25 s on 4 vCPUs (AMD EPYC).", "Together these used 37 vCPU-minutes."]}}